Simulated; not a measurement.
{"formula": "Na3Y2UTe6", "space_group": "C2/m", "property": "magnetic ordering temperature, exchange couplings and magnons", "method": {"name": "r²SCAN+rVV10 fit to collinear orders' energies, with a classical Monte Carlo", "program": "The DFT code and UppASD 6.0.2", "known_error": "Our tests had too few crystals with such spins to give its error."}, "notes": ["These values belong to the calculated collinear order, which may well not be the real one, and another order would have others.", "The couplings are from the energies of collinear orders, with the relaxed crystal held. 10 runs were made, in cells of up to 24 atoms. The k-meshes have 30 to 32 points.", "The Curie–Weiss temperature is much rougher than an ordering temperature, and can have the wrong sign where couplings compete.", "With the same couplings, quantum spins S would have mean-field and Curie–Weiss temperatures (S + 1)/S times as large as these classical ones.", "The remaining notes are on the crystal's structure and ground state.", "A partly filled 5f shell has several states in r²SCAN, and a calculation can end in one that is up to 0.1 eV per atom above the lowest, with another gap and another ranking of the magnetic orders.", "The ground state's moments on uranium are the spins alone, without the orbital moments that spin–orbit coupling brings. The real moments on uranium, and their order, may be quite different, or they may vanish.", "With spin–orbit coupling a gap in r²SCAN+rVV10 is usually too narrow, so it needn't be nearer the real one than the gap without.", "r²SCAN+rVV10 can choose the wrong magnetic order, or give one to a crystal that really has none."], "caution": "Some of these results are doubtful; see the notes after them.", "structure": {"cell": {"a": 7.693, "b": 13.327, "c": 7.862, "beta": 109.05}, "sites": [["Na", "2a", 0, 0, 0], ["Na", "4g", 0, 0.3353, 0], ["Y", "4h", 0, 0.167, 0.5], ["U", "2d", 0, 0.5, 0.5], ["Te", "4i", 0.2387, 0, 0.7381], ["Te", "8j", 0.2498, 0.3298, 0.7383]], "relaxed_in": "r²SCAN+rVV10", "starting_structure": "a calculated one from the Alexandria database"}, "values": {"neel_temperature_K": null}, "ground_state": {"method": "r²SCAN+rVV10", "program": "dft", "energy_above_hull_meV_per_atom": 2, "magnetic_order": "antiferromagnetic"}, "notes_on_the_results": {"notes": ["Those differ slightly, which adds to the error of any difference between the runs, and can by itself fail a check.", "The fit is too poor for any of the figures below to be given as a value. Such a misfit comes from couplings of more than two spins, from orbitals that are filled differently in different orders, or from longer couplings than could be fitted.", "They are fitted to E = −Σ J e·e over pairs of unit vectors, so a positive J favours parallel spins. There are 4 couplings, out to 9.0 Å, which take in those of longer bonds. Of the couplings, 2 are too small to tell from none, and taken as none. The fit misses the energies by 0.14 meV per spin, where those energies span 0.92 meV per spin. The spins are U 3.0 μB, by the orders' net moments. Spin–orbit coupling is left out, and the functional describes the f moments of U badly, so what follows may be far from the truth.", "The chief couplings in meV, each with the first atom's number of such neighbours and how their spins lie: U–U +0.20 (2 at 7.69 Å, opposed), +0.18 (4 at 7.69 Å, half opposed).", "All of one atom's couplings add up to: U −0.40 meV. In such a sum each counts as positive where it favours this order. In the model, parallel spins lie 0.76 meV per spin below this order, with the structure held.", "Cooled in UppASD, the model ends in a spiral or canted state, 0.76 meV per spin below this order. In that state the U–U pairs at 7.69 Å that are opposed in this order have a mean cosine of +1.00.", "In a classical Monte Carlo (UppASD) the cooled state orders at 2.0 K, against 4.3 K in mean field. That state isn't the collinear order that was calculated. In one direction its order has next to no stiffness, since its layers or chains are hardly coupled or since couplings cancel, and a lone layer or chain of such spins never quite orders. So the Monte Carlo's figure is only an estimate: the temperature at which the order spreads across the finite sample that was simulated, or across one of its layers. Whether and where the real crystal orders would depend on its anisotropy and on quantum fluctuations, which are left out. The Curie–Weiss temperature is +4.3 K for these classical spins.", "The remaining notes are on the crystal's structure and ground state.", "The ground state's band edges weren't searched for again with spin–orbit coupling, so its gap with that may be too wide.", "In r²SCAN+rVV10, a gap as narrow as this crystal's is often half the real one, or less."]}, "run_times": {"this_property": ["r²SCAN+rVV10 single point, 4 runs (24 atoms, 32 k-points, spin-polarised): 50 s to 2.1 min each on 16 vCPUs (Intel Xeon), summing to 6.0 min.", "r²SCAN+rVV10 single point, 6 runs (24 atoms, spin-polarised): from 1.8 min to 3.7 min (both of those: 30 k-points) on 16 vCPUs, summing to 17 min.", "UppASD, classical Heisenberg Monte Carlo temperature scan with the model's ground state (2 spins and 6 couplings per cell, supercells of some thousands of spins): 39 s on 16 vCPUs (Intel Xeon).", "Together these used 6.3 vCPU-hours."]}}